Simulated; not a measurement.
{"material": "Al0.67Sc0.33N with Be on 8.33% of the cation sites and O on 8.33% of the anion sites, stress-free", "series": ["Wurtzites with 4 Be on cation sites and 4 O on anion sites, in a cell of 48 formula units, stress-free: the host changes", "Al0.67Sc0.33N with 4 X on cation sites and 4 O on anion sites, in a cell of 48 formula units, stress-free: the element X changes", "Al0.67Sc0.33N with n Be on cation sites and n O on anion sites, in a cell of 48 formula units, stress-free: the number n changes"], "method": "Plane-wave PAW DFT in our DFT code, with static nuclei, in a neutral periodic cell of 48 formula units, Al28Sc16Be4N44O4. Structures were searched with the learned potential PET-MAD, which also proposed the steps, and relaxed on r²SCAN+rVV10's forces at the k-point (¼, ¼, ¼). Values in r²SCAN, PBEsol and LDA are each relaxed again in that functional, on its own lattice, and HSE06's are single points on the r²SCAN+rVV10 structures. Energies, gaps and charges are taken on four k-points that include Γ, after a search for lower electronic states, which also tries spin in the main method, and in the others if the gap is narrow. A gap is between the last filled and the first empty level there, a defect's included. The smooth cutoff is centred at 570 eV, or 510 eV in HSE06. The cell's size and c/a are free, and it keeps its hexagonal or cubic shape. The cations are in one fixed quasi-random arrangement. Coordinations are Hoppe's effective ones, with their weighted bond lengths. PET-MAD tried each compensating vacancy or guest anion on each site in turn, separately in each stress-free phase. The layered structure is the wurtzite's own cell, relaxed with each column's mean buckling held at zero, so it needn't be a minimum. Rock salt and zinc blende have a quasi-random arrangement of their own. Two cells' levels are lined up by the mean electrostatic potential at their N atoms. There is no vibrational, surface or interface energy.", "known_errors": ["The checks against measurements give mean differences, for r²SCAN+rVV10 unless another method is named. Our marks were set beforehand. A value's is in brackets, and changes between compositions or stresses have to be within 50% of their size, with 80% going the right way.", "The lattice constant a, against AlScN and GaScN films: 0.8% off on 13 values (mark 1%); the changes are 31% off; 9 of 9 go the right way. This met our marks.", "The ratio c/a, against AlScN, AlBN, GaScN and ZnMgO films: 0.9% off on 20 values (mark 1.5%); the changes are 33% off; 12 of 12 go the right way. This met our marks.", "The HSE06 gap, against AlScN, AlBN, AlYN and ZnMgO films: 12% off on 13 values (mark 10%); the changes are 39% off; 7 of 8 go the right way. This missed our marks.", "The dopant's share past which rock salt is lower than wurtzite, against where it first appears in films: 33% off on 4 values (mark 25%). This missed our marks. It's 49% against 35 to 40% in AlScN, 37% against 58% in ZnMgO, and 19% against 30% in AlCrN.", "Other dopants weren't checked, nor the effects of vacancies or strain.", "VASP's r²SCAN+rVV10 differs by 1% on 7 energies (of 339 meV per formula unit on average).", "In undoped crystals, on 33 energies (of 350 meV per formula unit on average), the differences from the RPA are 3% for r²SCAN+rVV10, 5% for r²SCAN, 9% for PBEsol, 6% for LDA and 4% for HSE06.", "A doped cell's stress-free phases are searched twice, the second time harder. So a lower form may remain.", "Another quasi-random arrangement of the dopants changed 36 energies between phases by 5% on average, and 27 meV per formula unit at most."], "energy_over_the_wurtzite_phase_meV_per_formula_unit": {"layered hexagonal (held flat)": {"r²SCAN+rVV10": 91.1, "r²SCAN": 101.9, "PBEsol": 57.6, "LDA": 48.7, "HSE06": 92.8, "methods_agree_on_the_sign": "yes"}, "rock salt": {"r²SCAN+rVV10": 108.9, "r²SCAN": 150.9, "PBEsol": 42.4, "LDA": 19.1, "HSE06": 120.2, "methods_agree_on_the_sign": "yes"}, "zinc blende": {"r²SCAN+rVV10": 107.8, "r²SCAN": 106.9, "PBEsol": 103.3, "LDA": 107.3, "HSE06": 112.9, "methods_agree_on_the_sign": "yes"}}, "lowest_of_these": {"r²SCAN+rVV10": "wurtzite", "r²SCAN": "wurtzite", "PBEsol": "wurtzite", "LDA": "wurtzite", "HSE06": "wurtzite"}, "changes": {"from": "AlN with Sc on 33.3% of the cation sites, stress-free", "the layered hexagonal (held flat) phase's energy over the wurtzite phase's, in meV per formula unit": {"r²SCAN+rVV10": 15.5, "r²SCAN": 15.6, "PBEsol": 16.9, "LDA": 17.7, "HSE06": 18.7, "methods_agree_on_the_sign": "yes"}, "the rock salt phase's energy over the wurtzite phase's, in meV per formula unit": {"r²SCAN+rVV10": 7.0, "r²SCAN": 3.5, "PBEsol": 16.0, "LDA": 15.8, "HSE06": 11.2, "methods_agree_on_the_sign": "yes"}, "the zinc blende phase's energy over the wurtzite phase's, in meV per formula unit": {"r²SCAN+rVV10": 4.2, "r²SCAN": 4.8, "PBEsol": 4.4, "LDA": 4.1, "HSE06": 6.0, "methods_agree_on_the_sign": "yes"}, "the wurtzite phase's gap, in eV": {"r²SCAN+rVV10": -0.35, "r²SCAN": -0.37, "PBEsol": -0.32, "LDA": -0.31, "HSE06": -0.36, "methods_agree_on_the_sign": "yes"}, "the wurtzite phase's last filled and first empty levels, in eV": {"HSE06": [0.25, -0.11]}}, "phases": {"wurtzite": {"search": "PET-MAD relaxed 251 starts, of which 248 kept this phase, and r²SCAN+rVV10 refined 18.", "r²SCAN+rVV10": {"a_A": 3.255, "c_A": 4.948, "c_over_a": 1.52, "mean_u": 0.3986, "least_and_most_buckling_of_a_column_A": [0.0, 0.76], "volume_per_cation_site_A3": 22.7, "by_element": {"Al": {"coordination": 4.0, "bond_A": 1.898, "bader_charge_e": 2.5}, "Sc": {"coordination": 4.1, "bond_A": 2.074, "bader_charge_e": 1.9}, "Be": {"coordination": 2.9, "bond_A": 1.706, "bader_charge_e": 1.73}, "N": {"coordination": 3.6, "bond_A": 1.916, "bader_charge_e": -2.29}, "O": {"coordination": 3.1, "bond_A": 1.903, "bader_charge_e": -1.55}}}, "r²SCAN": {"a_A": 3.258, "c_A": 4.968}, "PBEsol": {"a_A": 3.262, "c_A": 4.922}, "LDA": {"a_A": 3.237, "c_A": 4.86}, "gap_eV": {"r²SCAN+rVV10": 3.35, "r²SCAN": 3.38, "PBEsol": 2.87, "LDA": 2.83, "HSE06": 4.22}, "lowest_sites_found": [{"what": "O", "bonded_sites": ["Be", "Sc", "Sc", "Sc"], "nearest_dopant_A": 2.0}, {"what": "O", "bonded_sites": ["Al", "Sc", "Sc", "Sc"], "nearest_dopant_A": 3.1}, {"what": "O", "bonded_sites": ["Al", "Be", "Be", "Sc"], "nearest_dopant_A": 1.9}, {"what": "O", "bonded_sites": ["Al", "Al", "Be", "Sc"], "nearest_dopant_A": 2.0}]}, "layered hexagonal (held flat)": {"r²SCAN+rVV10": {"a_A": 3.387, "c_A": 4.331, "c_over_a": 1.279, "mean_u": 0.5, "least_and_most_buckling_of_a_column_A": [0.0, 0.0], "volume_per_cation_site_A3": 21.52, "by_element": {"Al": {"coordination": 4.4, "bond_A": 1.957, "bader_charge_e": 2.51}, "Sc": {"coordination": 4.8, "bond_A": 2.097, "bader_charge_e": 1.89}, "Be": {"coordination": 3.2, "bond_A": 1.794, "bader_charge_e": 1.75}, "N": {"coordination": 4.3, "bond_A": 1.983, "bader_charge_e": -2.3}, "O": {"coordination": 3.0, "bond_A": 1.925, "bader_charge_e": -1.56}}}, "r²SCAN": {"a_A": 3.392, "c_A": 4.341}, "PBEsol": {"a_A": 3.393, "c_A": 4.31}, "LDA": {"a_A": 3.363, "c_A": 4.27}, "gap_eV": {"r²SCAN+rVV10": 1.97, "r²SCAN": 1.99, "PBEsol": 1.57, "LDA": 1.49, "HSE06": 2.8}, "last_filled_and_first_empty_levels'_shifts_from_the_wurtzite_phase_eV": {"HSE06": [1.02, -0.39]}}, "rock salt": {"search": "PET-MAD relaxed 251 starts, of which 251 kept this phase, and r²SCAN+rVV10 refined 18.", "r²SCAN+rVV10": {"a_A": 4.211, "volume_per_cation_site_A3": 18.67, "by_element": {"Al": {"coordination": 5.8, "bond_A": 2.056, "bader_charge_e": 2.53}, "Sc": {"coordination": 5.9, "bond_A": 2.155, "bader_charge_e": 1.91}, "Be": {"coordination": 3.0, "bond_A": 1.735, "bader_charge_e": 1.73}, "N": {"coordination": 5.3, "bond_A": 2.05, "bader_charge_e": -2.32}, "O": {"coordination": 4.4, "bond_A": 2.07, "bader_charge_e": -1.54}}}, "r²SCAN": {"a_A": 4.218}, "PBEsol": {"a_A": 4.207}, "LDA": {"a_A": 4.171}, "gap_eV": {"r²SCAN+rVV10": 1.92, "r²SCAN": 1.94, "PBEsol": 1.44, "LDA": 1.37, "HSE06": 2.74}, "last_filled_and_first_empty_levels'_shifts_from_the_wurtzite_phase_eV": {"HSE06": [0.76, -0.72]}, "lowest_sites_found": [{"what": "O", "bonded_sites": ["Al", "Be", "Sc", "Sc", "Sc", "Sc"], "nearest_dopant_A": 2.1}, {"what": "O", "bonded_sites": ["Al", "Al", "Be", "Sc", "Sc", "Sc"], "nearest_dopant_A": 2.1}, {"what": "O", "bonded_sites": ["Be", "Be", "Sc", "Sc", "Sc", "Sc"], "nearest_dopant_A": 2.1}, {"what": "O", "bonded_sites": ["Al", "Al", "Al", "Be", "Sc", "Sc"], "nearest_dopant_A": 2.1}]}, "zinc blende": {"search": "PET-MAD relaxed 251 starts, of which 251 kept this phase, and r²SCAN+rVV10 refined 18.", "r²SCAN+rVV10": {"a_A": 4.507, "volume_per_cation_site_A3": 22.89, "by_element": {"Al": {"coordination": 4.0, "bond_A": 1.902, "bader_charge_e": 2.49}, "Sc": {"coordination": 4.0, "bond_A": 2.067, "bader_charge_e": 1.87}, "Be": {"coordination": 3.0, "bond_A": 1.702, "bader_charge_e": 1.73}, "N": {"coordination": 3.7, "bond_A": 1.924, "bader_charge_e": -2.27}, "O": {"coordination": 2.5, "bond_A": 1.816, "bader_charge_e": -1.62}}}, "r²SCAN": {"a_A": 4.514}, "PBEsol": {"a_A": 4.508}, "LDA": {"a_A": 4.47}, "gap_eV": {"r²SCAN+rVV10": 3.1, "r²SCAN": 3.13, "PBEsol": 2.65, "LDA": 2.64, "HSE06": 3.9}, "last_filled_and_first_empty_levels'_shifts_from_the_wurtzite_phase_eV": {"HSE06": [-0.28, -0.6]}, "lowest_sites_found": [{"what": "O", "bonded_sites": ["Al", "Be", "Sc", "Sc"], "nearest_dopant_A": 2.0}, {"what": "O", "bonded_sites": ["Al", "Al", "Be", "Sc"], "nearest_dopant_A": 2.0}, {"what": "O", "bonded_sites": ["Al", "Al", "Be", "Be"], "nearest_dopant_A": 2.0}, {"what": "O", "bonded_sites": ["Be", "Be", "Sc", "Sc"], "nearest_dopant_A": 2.0}]}}, "r²SCAN+rVV10_structure_of_the_wurtzite_phase": {"cell_A": [[9.765, 0.0, 0.0], [0.0, 11.275, 0.0], [0.0, 0.0, 9.896]], "fractional_positions": {"Al": "0.0008 0.0055 0.0033; 0.1702 0.2415 0.0069; 0.9987 0.1603 0.2542; 0.9930 0.0068 0.5065; 0.1517 0.2543 0.4991; 0.0000 0.1693 0.7516; 0.1580 0.9252 0.2590; 0.9867 0.4956 0.5098; 0.9927 0.6626 0.7355; 0.1595 0.9175 0.7520; 0.3352 0.1684 0.2642; 0.5100 0.4087 0.2614; 0.5122 0.2493 0.5033; 0.3411 0.4967 0.0160; 0.4995 0.7479 0.0007; 0.5111 0.9201 0.2607; 0.5113 0.7505 0.5088; 0.5036 0.9132 0.7485; 0.8411 0.2389 0.9981; 0.6720 0.1623 0.2584; 0.6745 0.9989 0.5072; 0.8332 0.2505 0.5065; 0.6783 0.1670 0.7491; 0.8383 0.9195 0.2588; 0.6745 0.5032 0.5056; 0.8275 0.7501 0.5063; 0.6669 0.6695 0.7575; 0.8392 0.9194 0.7489", "Sc": "0.1577 0.4127 0.2243; 0.0073 0.4859 0.9580; 0.1539 0.7517 0.0127; 0.1548 0.7526 0.4862; 0.3345 0.9987 0.0026; 0.5065 0.2584 0.0000; 0.3365 0.9992 0.4894; 0.3274 0.1713 0.7345; 0.5020 0.4219 0.7420; 0.3387 0.6740 0.2469; 0.3273 0.4916 0.4818; 0.3260 0.6628 0.7456; 0.6714 0.9990 0.9947; 0.8305 0.4162 0.2438; 0.8315 0.7492 0.9952; 0.6734 0.6674 0.2458", "Be": "0.1579 0.4117 0.7077; 0.9896 0.6991 0.2755; 0.8711 0.3847 0.7581; 0.6211 0.5194 0.0172", "N": "0.9974 0.0015 0.1957; 0.1669 0.2277 0.1996; 0.9921 0.1667 0.4449; 0.1370 0.4130 0.4391; 0.0000 0.0051 0.6967; 0.1467 0.2616 0.6897; 0.0063 0.1659 0.9451; 0.1842 0.4063 0.9930; 0.1475 0.7576 0.2267; 0.9769 0.6563 0.4468; 0.1486 0.9308 0.4463; 0.9970 0.4920 0.7109; 0.1475 0.7547 0.7026; 0.1547 0.9212 0.9455; 0.3378 0.9998 0.2255; 0.5044 0.2443 0.2137; 0.3325 0.1860 0.4599; 0.5217 0.4115 0.4556; 0.3320 0.9851 0.7025; 0.5184 0.2447 0.6953; 0.3299 0.1710 0.9444; 0.5019 0.4347 0.9489; 0.3490 0.4916 0.2177; 0.5080 0.7676 0.1894; 0.3464 0.6757 0.4594; 0.5216 0.9102 0.4510; 0.3094 0.4868 0.6912; 0.5120 0.7513 0.6989; 0.3328 0.6615 0.9722; 0.5017 0.9032 0.9377; 0.6727 0.0008 0.2072; 0.8362 0.2377 0.1896; 0.6728 0.1627 0.4509; 0.8279 0.4144 0.4554; 0.6715 0.9995 0.7017; 0.8385 0.2490 0.6955; 0.6806 0.1719 0.9385; 0.6546 0.4926 0.1813; 0.8514 0.7600 0.2013; 0.6687 0.6654 0.4551; 0.8361 0.9158 0.4537; 0.8305 0.7506 0.7039; 0.6545 0.6559 0.9503; 0.8499 0.9213 0.9382", "O": "0.9863 0.5075 0.1658; 0.9974 0.6631 0.9232; 0.8479 0.3841 0.9211; 0.6683 0.5209 0.6881"}}, "run_times": ["one phase's search with PET-MAD, and its r²SCAN+rVV10 relaxations in our DFT code, 6 runs (96 atoms): 606 to 4,543 s each on 8 vCPUs (AMD EPYC, Intel Xeon).", "one route's r²SCAN+rVV10 relaxations and elastic bands in our DFT code, with starts and steps from PET-MAD (96 atoms): 2,259 s on 8 vCPUs (Intel Xeon).", "r²SCAN+rVV10 single points in our DFT code, with a search for lower electronic states and Bader charges (96 atoms): 1,240 s on 8 vCPUs (Intel Xeon).", "the phases, bands and saddle relaxed again in r²SCAN, in our DFT code, with steps from PET-MAD (96 atoms): 642 s on 8 vCPUs (AMD EPYC).", "r²SCAN single points in our DFT code, with a search for lower electronic states (96 atoms): 745 s on 8 vCPUs (Intel Xeon).", "the phases, bands and saddle relaxed again in PBEsol, in our DFT code, with steps from PET-MAD (96 atoms): 1,386 s on 8 vCPUs (Intel Xeon).", "PBEsol single points in our DFT code, with a search for lower electronic states (96 atoms): 73 s on 8 vCPUs (AMD EPYC).", "the phases, bands and saddle relaxed again in LDA, in our DFT code, with steps from PET-MAD (96 atoms): 932 s on 8 vCPUs (Intel Xeon).", "LDA single points in our DFT code, with a search for lower electronic states (96 atoms): 105 s on 8 vCPUs (Intel Xeon).", "HSE06 single points in our DFT code, with a search for lower electronic states (96 atoms): 37 s on one H100."]}